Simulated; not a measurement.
{"formula": "Rb3Ce2YSe6", "space_group": "C2/m", "property": "orbital make-up of the electronic states", "method": {"name": "r²SCAN+rVV10, with Löwdin's projections of the states", "program": "our DFT code", "known_error": "In our tests on 61 crystals, our DFT code and VASP agreed within 0.05 eV on a centre and 1 point on a share nine times in ten, but another choice of orbitals often changes a share by 10 to 60% of itself, and typically moves a centre by 0.1 eV, or by 0.3 for an early metal's d and 0.7 for a metal's p."}, "notes": ["Our DFT code projects the states on free atoms' orbitals, made orthogonal by Löwdin's method, and our own script averages over energy, so counts and shares are approximate.", "A shell's centre is the mean energy of the middle 80% of its filled states, over all its element's atoms, and its marks are the means around their 10% and 90% points. Its count includes its share of the bonds, so a formally empty shell has one too.", "Energies are from the valence-band top, and states are counted down to −12 eV, or −17 for Rb 4p, Ce 5d, Y 4d and Se 4p. A shell may have gaps between its marks, so its centre is a mean and needn't be a level. Weight in a distant band can pull a mark far out, and the centre too.", "The shares of the highest filled and the lowest empty state are means over any states that are degenerate with them. Those within 0.3 eV can differ, since a flatter band nearby can outweigh that state.", "The rest of the states lies in shells that aren't named, such as most elements' outer s, or in no orbital, as between the atoms. Most metals' empty p shells aren't projected on, so their neighbours' counts and shares take in part of that weight.", "The d shells of Ce and Y are wide enough to take in part of the neighbours' states, so their weight in the filled states can be too high.", "These states are calculated without spin–orbit coupling, which would split Ce 4f, Rb 4p and Se 4p.", "The remaining notes are on the crystal's structure and ground state.", "r²SCAN leaves the 4f electron of trivalent Ce at the Fermi level, which can make an insulator a metal. A partly filled 4f shell has several states in r²SCAN, and a calculation can end in one that is up to 0.1 eV per atom above the lowest.", "r²SCAN+rVV10 can choose the wrong magnetic order, or give one to a crystal that really has none."], "caution": "The crystal's structure or ground state is in some doubt; see the notes after the results.", "structure": {"cell": {"a": 7.497, "b": 12.985, "c": 8.274, "beta": 107.59}, "sites": [["Rb", "2a", 0, 0, 0], ["Rb", "4g", 0, 0.3314, 0], ["Ce", "4h", 0, 0.1664, 0.5], ["Y", "2d", 0, 0.5, 0.5], ["Se", "4i", 0.2432, 0, 0.7017], ["Se", "8j", 0.229, 0.3378, 0.7009]], "relaxed_in": "r²SCAN+rVV10", "starting_structure": "a calculated one from the Alexandria database"}, "values": {"filled_shells": {"Rb 4p": {"electrons_per_atom": 6.0, "centre_eV": -11.69, "lower_mark_eV": -12.1, "upper_mark_eV": -11.5}, "Ce 5d": {"electrons_per_atom": 1.7, "centre_eV": null, "lower_mark_eV": null, "upper_mark_eV": -2.4}, "Ce 4f": {"electrons_per_atom": 1.2, "centre_eV": -0.21, "lower_mark_eV": -2.1, "upper_mark_eV": 0.0}, "Y 4d": {"electrons_per_atom": 1.7, "centre_eV": null, "lower_mark_eV": null, "upper_mark_eV": -2.4}, "Se 4p": {"electrons_per_atom": 4.9, "centre_eV": -2.67, "lower_mark_eV": -3.6, "upper_mark_eV": -1.9}}, "shares_within_0.3_eV_of_the_valence_band_top_percent": {"Ce 4f": 99}, "shares_within_0.3_eV_of_the_conduction_band_bottom_percent": {"Ce 4f": 84, "Ce 5d": 6, "Y 4d": 4, "Se 4p": 3, "the rest": 3}, "shares_of_the_highest_filled_state_percent": {"Ce 4f": 100}, "shares_of_the_lowest_empty_state_percent": {"Ce 5d": 48, "Y 4d": 24, "Se 4p": 6, "Ce 4f": 2, "the rest": 19}}, "ground_state": {"method": "r²SCAN+rVV10", "program": "our DFT code", "energy_above_hull_meV_per_atom": 3, "magnetic_order": "antiferromagnetic", "kind_of_order_is_decided_in_this_method": false}, "notes_on_the_results": {"notes": ["Part of Ce 5d lies far down, among the s bands, which pull its lower mark down to −11.8 eV, and can pull its centre too, which comes out at −3.77 eV, so neither is given as a value.", "Part of Y 4d lies far down, among the s bands, which pull its lower mark down to −11.2 eV, and can pull its centre too, which comes out at −3.62 eV, so neither is given as a value.", "The highest energy at which Rb 4p holds most of the states is −11.31 eV, and the next band begins 7.10 eV above that.", "The remaining notes are on the crystal's structure and ground state.", "The magnetic order is undecided, since the lowest states are too close to rank with confidence.", "The gap depends on the order: in r²SCAN+rVV10 and on the same k-points, another state, with a net moment of 2.0 μB per formula unit, has a gap that is 0.10 eV narrower.", "Beside the open 4f shell of trivalent Ce, the gap in r²SCAN+rVV10 usually opens at the 4f levels, and one of this size was typically a third of HSE06's in our tests."]}, "run_times": {"this_property": ["Our DFT code, r²SCAN+rVV10 single point with density of states (12 atoms, 4×4×4 k-mesh, 567-point k-mesh for the density of states, spin-polarised): 4.2 min on 16 vCPUs (Intel Xeon)."]}}